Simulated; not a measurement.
{"film": "amorphous In–Ga–Zn oxide (In:Ga:Zn = 1:1:4)", "defect": "an oxygen vacancy", "method": "Plane-wave PAW DFT in VASP 6.6.1, with the potentials In_d, Ga_d_GW, Zn, O and H, at 450 eV, in a periodic amorphous cell of about 72 metal atoms, made self-consistent at the one k-point (¼, ¼, ¼). Each run begins with a rough one in PBEsol, which in a charged cell gives a BRMIX warning, as it starts from neutral atoms. Every run is a single point at a structure that r²SCAN relaxed in our DFT code, in a cell that a learned potential had quenched. A defect's structure is a minimum from a search about one site. It needn't be the lowest there, nor its charge the stable one. The cell has one defect for about 100 O, and a uniform background cancels any charge. Its O are matched to the perfect film's by the least movement, which also names any vacant site, and a distance from the defect is from the nearest of that site and its H. r²SCAN and LAK are meta-GGAs, and HSE06 is a screened hybrid. A quadrupole coupling, as NMR sees it, is C_Q = eQV_zz/h, where V_zz is the largest principal value in size of the electric field gradient at the nucleus, with the atoms at rest and no spin. η is that tensor's asymmetry, from 0 to 1, and near 1 the sign of C_Q means little. Q is 2.85783 for ²H, −25.58 for ¹⁷O, 772 for ¹¹⁵In, 107 for ⁷¹Ga and 122 for ⁶⁷Zn, in mb (Pyykkö, Mol. Phys. 116, 1328, 2018), the last good to 8%. The cores are frozen, so their polarisation is left out. The atoms described are any H, any hydroxyl's O, the nearest metal to any H on metal and, where electrons are trapped, the nearby metal or pair of metals whose spheres gain most s electrons in r²SCAN. Beside an H, those must also match the metals that hold the electrons in our DFT code. If that leaves no O or no metal, the most changed one is added, which is that within 4 Å whose 1s level the defect moves most, up or down. In, Ga and Zn count as bonded to O within 2.65, 2.35 and 2.5 Å, and to H within 2.45, 2.2 and 2.25, and H to O within 1.3.", "film's_making": "The film is modelled by 6 cubic, periodic and stoichiometric cells of 156 atoms, with no surface and no hydrogen of their own. A learned potential cooled each from a melt, at 10 K/ps from 1,900 to 700 K, at no pressure. 2 more of this film's cells were dropped for beginning to crystallise. r²SCAN relaxed the cells to zero pressure, though a cube keeps a shear stress of about 1 GPa, and aged them: it put a vacancy (neutral, and +2) or a proton at each O, or a hydride beside each metal atom, relaxed, undid that and relaxed again, and kept any form that was over 0.04 eV lower with no O–O or metal–metal bond. A wider search can still find lower ones. A sputtered or ALD film isn't made so, and its structure may differ.", "known_errors": "Against PySCF's r²SCAN with all electrons in 11 small molecules, the gradients at In, Ga and Zn were on average 10 to 12% too small with the usual potentials, and 2 to 4% with semicore ones, which free the next s and p shells. With either they were about 4% too small at O, and 3% too large at H. In four cells of amorphous InGaZnO₄, semicore potentials raised In's by 10%, Ga's by 9% and Zn's by 4%. No value here is corrected for that. In five defects' cells with the usual potentials, a cutoff of 600 eV or four k-points moved an element's in r²SCAN by under 1% on average. No larger cell was tried, and no second code has repeated a film.", "lab_check": "Against seven measured couplings of Zn, Ga and O in crystalline oxides and hydroxides, r²SCAN's median miss was 20%, which misses our bar of 15%, LAK's 20% and HSE06's 18%. r²SCAN's were 20 to 26% too small at three Ga, 43% at the one Zn, and up to 17% too large at three O. With semicore potentials, which we tried afterwards, its median miss was 18%. We found none at In or H, or in a film.", "series": "Quadrupole couplings: oxygen vacancies in amorphous In–Ga–Zn oxide (In:Ga:Zn = 1:1:4)", "cell": {"name": "cell 5, site 97", "atoms_with_no_defect": "In12 Ga12 Zn48 O84", "side_Å": 12.55, "film's_density_g/cm³": 5.7}, "charge": "+2", "metals_about_the_vacant_site_in_the_perfect_film": "GaZn2", "atoms_within_4_Å_of_the_defect_or_described_below,_by_their_numbers_in_this_cell,_xyz_in_Å": "the vacant site: 0.00 0.00 0.00; Zn 41: -1.84 -0.44 -0.90; Zn 71: 1.63 -1.05 1.32; O 113: -2.20 0.86 0.58; O 148: -0.82 -1.85 -1.86; O 84: 2.05 0.84 1.64; Ga 17: 1.51 2.28 -1.07; O 83: 2.14 -2.07 -0.17; Zn 48: -1.40 2.57 0.87; O 130: 0.43 3.03 0.22; Zn 49: 1.17 -2.23 -1.91; O 74: 0.33 1.97 -2.45; O 152: 2.84 1.07 -1.07; Zn 56: 1.07 2.47 2.06; O 139: -3.05 -1.64 0.16; O 144: -2.60 0.91 -2.24; O 118: -2.06 -1.27 2.63; O 136: -0.68 2.28 2.79; Zn 52: -1.38 0.60 3.42; Ga 22: 3.62 1.01 0.60; O 127: 1.70 -1.64 3.09; Zn 58: -1.58 2.59 -2.51", "nuclei": [{"nucleus": "¹⁷O of atom 83", "is": "the most changed O within 4 Å", "neighbours_(and_how_many_O_each_metal_has)": "Zn at 1.88 Å (3 O), Zn at 1.99 Å (4 O), In at 2.22 Å (5 O), In at 2.39 Å (6 O)", "from_the_defect_Å": 2.98, "in_the_perfect_film": "Zn at 2.00 Å (4 O), Zn at 2.02 Å (4 O), In at 2.21 Å (5 O), In at 2.34 Å (6 O)", "moved_from_there_Å": 0.1, "in_the_perfect_film_in_r²SCAN": {"C_Q_MHz": -1.09, "η": 0.6}, "C_Q_MHz": {"r²SCAN": 1.7, "LAK": 1.64, "HSE06": 1.69}, "η": {"r²SCAN": 0.71, "LAK": 0.62, "HSE06": 0.73}}, {"nucleus": "⁶⁷Zn of atom 71", "is": "the most changed metal within 4 Å", "neighbours": "O at 1.87, 1.88 and 1.96 Å; nearest metal Zn at 2.86 Å", "from_the_defect_Å": 2.35, "in_the_perfect_film": "O at 1.92, 1.96, 2.02 and 2.17 Å; nearest metal Zn at 2.99 Å", "moved_from_there_Å": 0.41, "in_the_perfect_film_in_r²SCAN": {"C_Q_MHz": 32.1, "η": 0.72}, "C_Q_MHz": {"r²SCAN": 49.9, "LAK": 50.8, "HSE06": 50.7}, "η": {"r²SCAN": 0.38, "LAK": 0.37, "HSE06": 0.41}}], "other_atoms_within_4_Å": {"columns": "the atom (and its neighbours), its distance from the defect in Å, C_Q in MHz in the perfect film in r²SCAN, the same here in r²SCAN, LAK and HSE06, and η here in r²SCAN", "rows": ["Zn 41 (4 O) 2.09 -10.2 29.1 29.6 29.4 0.41", "O 113 (InZn3) 2.43 3.72 2.61 2.49 2.67 0.68", "O 148 (InZn3) 2.75 -1.95 -0.99 -0.87 -1.09 0.58", "O 84 (GaZn3) 2.76 2.54 3.82 3.64 3.93 0.30", "Ga 17 (4 O) 2.94 7.9 28.1 28.1 29.2 0.70", "Zn 48 (4 O) 3.05 46.5 32.4 32.9 32.9 0.07", "O 130 (InGaZn2) 3.07 2.98 4.23 4.10 4.38 0.24", "Zn 49 (4 O) 3.16 14.2 14.1 14.5 14.6 0.95", "O 74 (Ga2Zn) 3.16 4.42 4.48 4.10 4.70 0.62", "O 152 (Ga2Zn) 3.22 4.64 4.03 3.74 4.18 0.66", "Zn 56 (4 O) 3.39 17.5 20.5 21.0 21.0 0.53", "O 139 (InGaZn2) 3.47 1.53 -1.66 -1.59 -1.75 0.89", "O 144 (Zn4) 3.55 1.71 1.18 1.11 1.20 0.70", "O 118 (InGaZn2) 3.58 2.89 3.07 2.80 3.21 0.24", "O 136 (Zn4) 3.67 -2.28 -2.35 -2.22 -2.40 0.19", "Zn 52 (4 O, was 5 O) 3.74 -20.9 21.6 22.0 22.2 0.93", "Ga 22 (4 O) 3.81 -12.7 -13.0 -13.1 -13.5 0.58", "O 127 (Zn4) 3.89 2.23 2.35 2.14 2.41 0.93", "Zn 58 (4 O) 3.94 -15.3 -11.0 -11.2 -11.5 0.83"]}, "run_times": ["r²SCAN ground state, with core levels and field gradients, in VASP, 2 runs (155 to 156 atoms): 602 to 698 s each on 16 vCPUs (AMD EPYC, Intel Xeon).", "LAK ground state, with core levels and field gradients, in VASP (155 atoms): 699 s on 16 vCPUs (AMD EPYC).", "HSE06 ground state, with core levels and field gradients, in VASP (155 atoms): 2,644 s on 16 vCPUs (AMD EPYC)."]}